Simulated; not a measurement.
{"formula": "SrO", "space_group": "Fm-3m", "property": "the gap in a hybrid made for molecules, with unscreened exchange at long range", "method": {"name": "a long-range corrected hybrid, starting from the crystal as relaxed in r²SCAN", "program": "dft", "settings": {"hybrid": "CAM-B3LYP"}, "run_in": "CAM-B3LYP", "as_run": ["The DFT code calculated the crystal as relaxed in r²SCAN, with no atom moved, in CAM-B3LYP, which has 19% exact exchange at short range and 65% at long range, with parameters fitted to molecules."], "in_general": "CAM-B3LYP (Yanai et al., 2004) and LC-ωPBE (Vydrov and Scuseria, 2006) lack a crystal's screening. Spin–orbit coupling and zero-point motion are left out. Allowing for those, in our tests CAM-B3LYP's gaps were 1 to 3 eV too wide in semiconductors and main-group oxides, and LC-ωPBE's 4 to 5, reaching 5 and 7 with partly filled d shells. CAM-B3LYP was within about 1 eV in alkali halides and alkaline-earth fluorides. The DFT code gives the levels and the moments. Our own scripts find the band edges, taking levels between the k-mesh's points from a like hybrid of shorter range."}, "notes": ["The DFT code calculated the crystal as relaxed in r²SCAN, with no atom moved, in CAM-B3LYP, which has 19% exact exchange at short range and 65% at long range, with parameters fitted to molecules."], "values": {"band_gap_by_CAM-B3LYP_in_eV": 7.99}, "structure": {"cell": {"a": 5.16}, "sites": [["Sr", "4a", 0, 0, 0], ["O", "4b", 0.5, 0.5, 0.5]], "relaxed_in": "r²SCAN", "starting_structure": "a measured one from the Crystallography Open Database"}, "notes_on_the_results": {"notes": ["Band gap (CAM-B3LYP): 7.99 eV, indirect, from Γ to X. The least direct gap is 8.12 eV, at X. r²SCAN's own gap is 3.80 eV, and its least direct gap is 3.88 eV."]}, "run_times": {"this_calculation": ["CAM-B3LYP single point (2 atoms, 5×5×5 k-mesh): 2 s on 16 vCPUs (Intel Xeon).", "The DFT code, double-range-separated hybrid single point with band energies (2 atoms, 5×5×5 k-mesh, bands at 3 k-points): 5 s on 16 vCPUs (AMD EPYC).", "Together these used 1.9 vCPU-minutes."]}}